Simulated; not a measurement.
{"formula": "BaNbO3", "space_group": "P6_3/mmc", "property": "surface energy and band edges", "of": {"face": "(1 0 -1 0)", "termination": "half a plane of Ba2O2, with 2 O at 0.90 Å beneath it as cut"}, "method": {"name": "r²SCAN on a slab, with HSE06 for the band edges that are marked so", "program": "dft", "known_error": "In our tests on ten faces, ionisation energies were on average 0.4 eV off in HSE06 and 0.8 in r²SCAN, and up to 1.1 and 1.7 too low (MgO), and seven faces' affinities 0.3 and 0.4 eV off on average, and up to 0.9 and 1.2; the surface energy is untested."}, "notes": ["The cut leaves half of one plane on each side, and a face that ends in a whole plane can have very different values.", "The cut breaks 28.4 Ba–O (2.92 to 2.99 Å) and 3.6 Nb–O (2.06 Å) bonds per nm², for the two new faces together.", "The slab is bare and stoichiometric. A learned potential (PET-OMat) chose its cut and starting positions, from which r²SCAN relaxed it, with its middle held. A reconstruction may have been missed."], "caution": "Some of these results are doubtful; see the notes after them.", "structure": {"cell": {"a": 5.976, "c": 9.415}, "sites": [["Ba", "2a", 0, 0, 0], ["Ba", "2c", "1/3", "2/3", 0.25], ["Nb", "4f", "1/3", "2/3", 0.6188], ["O", "6g", 0.5, 0, 0], ["O", "6h", 0.8264, 0.6528, 0.25]], "relaxed_in": "r²SCAN", "starting_structure": "a calculated one from the Open Quantum Materials Database", "slab": {"atoms": 60, "thickness_A": 15.5, "surface_cell": {"a": 5.98, "b": 9.41, "gamma": 90.0}}}, "values": {"surface_energy_J_per_m2": 1.03, "ionisation_energy_eV": 1.5, "electron_affinity_eV": 1.4, "ionisation_energy_hse06_eV": 1.95, "electron_affinity_hse06_eV": 1.09, "gap_at_face_eV": 0.1, "tensile_surface_stress_averaged_over_directions_N_per_m": 0.0, "outer_atoms_move_out_from_slab_middle_A": {"Ba": -0.24, "O": -0.21}}, "ground_state": {"method": "r²SCAN", "program": "dft", "energy_above_hull_meV_per_atom": 79, "magnetic_order": "none"}, "notes_on_the_results": {"notes": ["Those differ slightly, which adds to the error of any difference between the runs, and can by itself fail a check.", "The ionisation energy lies outside the usual range, so it may be wrong.", "The remaining notes are on the crystal's structure and ground state.", "The crystal lies 79 meV per atom above another structure of this formula, one from the Materials Project in space group Pm-3m.", "In r²SCAN, a gap as narrow as this crystal's is often half the real one, or less."]}, "run_times": {"this_property": ["The learned potential PET-OMat, first guess at the structure, which DFT may not use (20 atoms): 8 s on 4 vCPUs (Intel Xeon).", "The learned potential PET-OMat, screening and relaxations of candidate slabs, 4 runs: from 84 s (at most 128 atoms, 1 face) to 9.9 min (at most 128 atoms, 13 faces) on 16 vCPUs (AMD EPYC), summing to 20 min.", "r²SCAN single point, 18 runs: from 13 s (60 atoms, 6 k-points, cell with vacuum) to 18 min (120 atoms, 60 k-points, cell with vacuum) on 16 vCPUs, summing to 70 min.", "r²SCAN single point, 4 runs: from 23 s (20 atoms, 100 k-points) to 65 s (20 atoms, 120 k-points) on 4 vCPUs (Intel Xeon), summing to 2.8 min.", "r²SCAN relaxation in a fixed cell, 7 runs (cell with vacuum): from 47 s (40 atoms, 12 k-points, 7 steps) to 21 min (120 atoms, 28 k-points, 10 steps) on 16 vCPUs, summing to 37 min.", "r²SCAN single point with band energies, 2 runs (15 k-points, cell with vacuum): 2.1 min (60 atoms, bands at 18 k-points) and 6.2 min (100 atoms, bands at 22 k-points) on 16 vCPUs (Intel Xeon).", "r²SCAN single point with band energies (20 atoms, 75 k-points, bands at 1 k-point): 13 s on 4 vCPUs (Intel Xeon).", "HSE06 single point, 3 runs: from 21 s (20 atoms, 75 k-points) to 6.1 min (60 atoms, 6 k-points, cell with vacuum) on 16 vCPUs (Intel Xeon), summing to 7.8 min.", "HSE06 single point (20 atoms, 75 k-points): 47 s on 16 vCPUs (AMD EPYC).", "HSE06 single point with band energies (20 atoms, 75 k-points, bands at 3 k-points): 84 s on 16 vCPUs (AMD EPYC).", "Together these used 39 vCPU-hours.", "These runs were for 5 cuts of its faces together."]}}